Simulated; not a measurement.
{"formula": "K2RhS2", "space_group": "Immm", "property": "band gap", "method": {"name": "HSE06, without phonons or spin–orbit coupling", "program": "dft", "known_error": "In our one test on a magnet of a 4d or 5d metal HSE06's gap was about 2 eV wider than the measured one, and in 44 magnetic insulators of 3d metals it missed by 0.7 eV on average."}, "notes": ["Whether the gap is direct is judged in the zone of the magnetic cell, which is 4 times as large as the crystal's primitive cell and folds its bands.", "An atomic sphere holds only a third to three quarters of a 4d or 5d ion's spin.", "The remaining notes are on the crystal's structure and ground state.", "r²SCAN can choose the wrong magnetic order, or give one to a crystal that really has none."], "caution": "Some of these results are doubtful; see the notes after them.", "structure": {"cell": {"a": 3.606, "b": 7.151, "c": 9.35}, "sites": [["K", "4i", 0, 0, 0.3125], ["Rh", "2b", 0, 0.5, 0.5], ["S", "4g", 0, 0.2111, 0]], "relaxed_in": "r²SCAN", "starting_structure": "a calculated one from the Alexandria database"}, "values": {"band_gap_eV": 1.36, "gap_type": "indirect", "least_direct_gap_eV": 1.41, "sizes_of_the_largest_moments_within_atomic_spheres_μB": {"Rh": 0.63}}, "ground_state": {"method": "r²SCAN", "program": "dft", "energy_above_hull_meV_per_atom": 30, "band_gap_eV": 0.28, "magnetic_order": "antiferromagnetic"}, "notes_on_the_results": {"notes": ["HSE06 can hold up moments and open a false gap in a compound of a 4d or 5d metal that is really a metal, as many ruthenates and molybdates are.", "The remaining notes are on the crystal's structure and ground state.", "In its magnetic order, a distortion strains the crystal by up to 0.3% and shifts atoms by up to 0.01 Å, which is averaged out in the structure that is given.", "Calculated moments can open a gap as narrow as this crystal's in one that is really a metal, as r²SCAN's do in TaSe₂, though a real gap may also be wider.", "The ground state leaves out spin–orbit coupling, which is strong on Rh, and can change or remove the moments, and with them the order and any gap."]}, "run_times": {"this_property": ["HSE06 single point with band energies, 3 runs (20 atoms, 18 k-points, spin-polarised): from 35 s (bands at 7 k-points) to 80 s (bands at 8 k-points) on 16 vCPUs, summing to 2.7 min."]}}